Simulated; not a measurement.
{"material": "amorphous SiO₂/largely crystalline HfO₂ with an oxide layer of 50% V and 50% W", "family": "dipole layers between amorphous silica and largely crystalline hafnia", "design": {"dopant": "V", "codopant": "W", "share": 50}, "added_cations_1e14_per_cm2": {"V": 3.63, "W": 3.63}, "method": "Learned potentials made this structure. NEP89 quenched the two films, and PET-MAD relaxed them, and then, with every mass set to 25 u, melted the middle of the stack at 5000 K, held it at 3200 K for 4.5 ps, cooled it to 1400 K in 9 ps and then to 100 K, and relaxed it. r²SCAN at 500 eV (PAW, Γ point, dipole correction) then relaxed it for up to 12 steps, towards 0.12 eV/Å. Atoms tagged 0 stayed where the potentials put them, and those tagged 2 moved as one body. The undoped stacks' and crystalline oxides' values were calculated beforehand in the DFT code, with the same PAW files. A threshold shift is the vacuum step of a blank, which is the same stack with a layer of HfO₂, less this stack's. Each film's order is measured by the strongest Bragg peak of its outermost 12 cations, which is 1 in a perfect crystal. With only that many atoms, even a glass has a sizeable peak by chance. They are mostly atoms that are held during the melt, so either film can be less ordered nearer the layer. A cell counts only if a chain of bonds to oxygen joins the silica to the hafnia. By our own rule, a bond is within 1.25 times the sum of two covalent radii, or 3.1 Å for Ag, Cd, Hg, Tl, Pb, Bi and Po. This test wasn't applied to the blank's cells, or to those of the check against measurements.", "check_against_measurements": "This method missed its check: for six elements, differences between mean shifts were 0.32 V off, where 0.25 was allowed and predicting no change gives 0.44. That supports a large change's direction, and not its size. The other quantities are unchecked. No measured shift was compared for V. No measured shift was compared for W.", "limits": "There is no silicon channel, gate metal or fixed charge, and the layer was put at the interface by hand. The potentials have no explicit long-range electrostatics. PET-MAD's energies favour large dipoles more than r²SCAN's do, so it probably exaggerates differences between layers. The slab's free faces can set its gap. The melt's height is fixed by an assumed volume for each oxide, which the added thickness mostly repeats.", "zero_of_the_shifts": "The blank only adds HfO₂ to HfO₂, which should shift nothing, yet its vacuum step lies 0.26 ± 0.05 V from that of the stack with no layer, for an unknown cause. So the zero of these shifts is unsure by about that much, and those from the blank were mostly more negative than the measured ones. This layer's mean shift is negative from the blank and positive from the stack with no layer, so the calculation doesn't show which way it moves a threshold.", "threshold_shift_of_all_cells_V": {"mean": -0.227, "standard_error": 0.069, "cells": 107, "mean_from_the_stack_with_no_layer": 0.031}, "r2SCAN": {"vacuum_step_hafnia_less_silica_eV": -2.333, "slab_gap_eV": 1.945, "highest_filled_state_shares": {"Si": 0.01, "O": 0.93, "Hf": 0.0, "W": 0.02, "V": 0.03}, "lowest_empty_state_shares": {"Si": 0.0, "O": 0.29, "Hf": 0.02, "W": 0.08, "V": 0.6}, "threshold_shift_V": 0.793, "largest_force_left_eV_per_angstrom": 0.124, "dopants": {"V": {"effective_coordination_number": 3.82, "oxygen_bond_angstrom": 1.703, "share_of_its_oxygens_on_Si": 0.2, "share_of_its_oxygens_on_Hf": 0.4}, "W": {"effective_coordination_number": 4.34, "oxygen_bond_angstrom": 1.821, "share_of_its_oxygens_on_Si": 0.28, "share_of_its_oxygens_on_Hf": 0.22}}, "strongest_Bragg_peak_of_the_outermost": {"Hf": 1.0, "Si": 0.49}, "fewest_bonds_to_cut_to_part_the_films": 4, "Si_O_Si_bridges": 44, "oxygens_on_one_Si": 8, "O_O_bonds": 0}, "structure_from_the_learned_potentials": {"cell_angstrom": [10.5, 10.5, 31.0], "elements": "Si O Si O O O O Si Si Si O Si Si O O O O O Si O O O Si Si O O Si O O Si Si O Si O O O O O Si O O Si O O O O O Si Si O O O O Si Si O O O O O O Si Si O O O O Si O Si O O O Hf Hf O Hf Hf O Hf Hf O O O O O O O O O Hf Hf Hf O O O O O O O Hf Hf Hf Hf O O O O Hf O O O Hf O O Hf O O O O O Hf O O O O O Hf O O O O Hf O Hf Hf Hf Hf O O O O O Hf O O W O O V V O W O O O O O O V O O O O O O V O O O W W O O", "tags": "111110010000110110011101010101100001001110000101001011000001110010111011222111211211211111222111121211121212111112122212112122121112111112111221111111111111111111111111111111", "positions_angstrom": [[6.301, 6.985, 9.729], [2.068, 9.18, 13.37], [1.836, 4.409, 10.827], [4.171, 1.949, 12.74], [7.352, 0.396, 10.13], [4.228, 0.771, 6.213], [3.615, 0.023, 8.568], [0.091, 6.83, 10.359], [8.544, 1.323, 6.329], [1.654, 8.799, 6.834], [7.317, 7.693, 6.31], [6.32, 3.353, 6.365], [8.683, 7.8, 12.405], [7.423, 3.299, 10.227], [10.498, 6.438, 8.755], [6.465, 6.144, 11.09], [9.11, 7.224, 10.914], [3.289, 8.769, 6.664], [4.272, 9.977, 7.183], [6.545, 8.527, 10.019], [1.884, 1.459, 13.831], [10.101, 8.13, 13.124], [1.027, 1.058, 6.045], [6.01, 3.093, 9.415], [3.034, 5.487, 8.23], [5.124, 2.101, 10.329], [7.544, 6.204, 6.953], [1.056, 8.072, 10.955], [8.376, 9.32, 8.194], [5.385, 1.447, 11.807], [0.19, 0.863, 10.932], [3.107, 3.1, 7.339], [0.102, 6.146, 7.175], [7.594, 2.522, 5.781], [7.888, 10.376, 5.913], [0.303, 10.422, 12.221], [9.104, 5.886, 6.646], [1.35, 9.315, 8.375], [2.805, 2.644, 13.21], [9.903, 10.459, 9.867], [0.71, 5.524, 11.083], [2.081, 4.222, 7.875], [1.308, 1.248, 7.65], [0.946, 4.78, 6.867], [2.177, 1.953, 5.266], [1.935, 3.321, 12.021], [8.712, 1.345, 7.974], [6.75, 9.7, 11.08], [7.343, 9.203, 6.914], [6.665, 4.953, 6.373], [9.773, 2.145, 11.291], [1.139, 9.95, 5.786], [5.375, 10.307, 11.68], [4.054, 5.544, 9.458], [8.544, 0.18, 9.098], [5.803, 9.532, 7.305], [6.145, 2.661, 7.844], [0.892, 7.412, 6.525], [7.179, 6.339, 8.532], [6.854, 1.756, 12.383], [1.541, 3.741, 9.356], [1.854, 10.447, 14.388], [2.012, 0.276, 8.762], [4.918, 3.121, 5.528], [3.266, 5.185, 10.819], [10.025, 1.533, 5.684], [1.678, 0.911, 10.223], [0.811, 8.879, 12.358], [5.243, 4.489, 9.287], [3.613, 2.255, 6.039], [4.719, 6.992, 9.366], [7.816, 9.167, 12.173], [2.056, 9.597, 23.885], [9.062, 7.926, 25.015], [0.322, 5.489, 23.407], [0.511, 6.162, 21.421], [9.068, 2.594, 22.768], [9.104, 2.589, 18.851], [9.071, 4.5, 23.912], [4.135, 4.623, 20.171], [5.569, 7.603, 21.178], [7.312, 6.681, 25.143], [10.308, 9.437, 17.818], [7.136, 1.041, 22.556], [5.56, 1.534, 24.589], [7.76, 9.187, 17.073], [7.161, 8.845, 21.706], [3.754, 6.216, 21.541], [0.24, 3.778, 18.307], [6.004, 3.78, 20.03], [3.803, 0.198, 24.422], [7.304, 0.198, 24.433], [5.559, 7.934, 25.008], [3.982, 8.875, 21.361], [3.892, 3.644, 22.113], [8.996, 4.676, 11.964], [2.13, 1.781, 20.807], [3.814, 9.12, 25.725], [3.032, 0.37, 18.482], [9.062, 1.53, 24.605], [0.175, 0.142, 20.665], [1.882, 2.653, 18.801], [3.578, 0.3, 20.652], [3.822, 5.492, 23.405], [2.404, 8.558, 17.116], [2.061, 1.534, 24.587], [7.266, 6.19, 21.451], [2.051, 7.027, 23.208], [7.335, 5.346, 19.421], [3.851, 1.108, 22.591], [9.003, 9.642, 20.175], [5.413, 0.923, 20.311], [2.044, 2.582, 22.758], [5.572, 4.506, 23.902], [2.081, 4.412, 19.863], [0.301, 0.196, 24.432], [5.553, 7.026, 23.203], [3.812, 6.679, 25.146], [5.125, 0.793, 17.163], [0.308, 9.116, 25.733], [1.901, 9.651, 20.322], [7.308, 0.223, 20.582], [7.302, 9.119, 25.734], [0.575, 6.463, 17.752], [2.071, 4.504, 23.904], [0.312, 6.675, 25.152], [7.316, 3.548, 22.459], [7.327, 5.49, 23.405], [0.321, 3.546, 22.384], [7.455, 1.308, 18.774], [8.958, 1.655, 20.868], [5.561, 9.599, 23.873], [5.912, 2.556, 18.181], [0.22, 8.708, 21.737], [0.16, 5.393, 19.539], [8.934, 7.856, 21.27], [5.606, 2.598, 22.855], [2.058, 7.929, 25.014], [5.361, 6.214, 19.644], [9.03, 6.734, 19.608], [0.35, 1.004, 22.575], [9.065, 7.023, 23.207], [9.056, 9.593, 23.888], [2.035, 7.828, 21.284], [3.15, 3.774, 14.353], [7.53, 3.842, 18.039], [8.244, 3.155, 11.945], [9.72, 7.694, 15.785], [9.036, 4.246, 20.106], [6.477, 5.801, 12.816], [2.147, 6.988, 17.712], [3.957, 2.935, 18.952], [9.634, 9.324, 16.24], [4.96, 8.642, 17.091], [2.375, 2.981, 16.794], [5.131, 6.175, 13.572], [4.888, 3.794, 16.643], [6.755, 4.116, 12.957], [3.182, 10.444, 15.403], [3.376, 4.115, 16.074], [7.056, 6.686, 17.766], [0.554, 10.195, 15.29], [0.291, 1.35, 19.025], [6.32, 8.852, 19.433], [8.863, 2.668, 13.82], [7.827, 6.842, 13.375], [6.593, 8.277, 17.827], [8.445, 0.036, 15.108], [9.397, 2.147, 16.7], [2.43, 7.026, 19.412], [8.336, 1.823, 15.329], [3.832, 10.092, 17.054], [3.023, 5.744, 16.784], [6.772, 2.253, 15.953]]}, "structure_after_r2SCAN": {"cell_angstrom": [10.5, 10.5, 31.0], "elements": "Si O Si O O O O Si Si Si O Si Si O O O O O Si O O O Si Si O O Si O O Si Si O Si O O O O O Si O O Si O O O O O Si Si O O O O Si Si O O O O O O Si Si O O O O Si O Si O O O Hf Hf O Hf Hf O Hf Hf O O O O O O O O O Hf Hf Hf O O O O O O O Hf Hf Hf Hf O O O O Hf O O O Hf O O Hf O O O O O Hf O O O O O Hf O O O O Hf O Hf Hf Hf Hf O O O O O Hf O O W O O V V O W O O O O O O V O O O O O O V O O O W W O O", "tags": "111110010000110110011101010101100001001110000101001011000001110010111011222111211211211111222111121211121212111112122212112122121112111112111221111111111111111111111111111111", "positions_angstrom": [[6.304, 6.941, 9.753], [2.12, 9.088, 13.289], [1.818, 4.356, 10.825], [4.17, 1.866, 12.687], [7.356, 0.373, 10.136], [4.228, 0.771, 6.213], [3.615, 0.023, 8.568], [0.09, 6.781, 10.353], [8.544, 1.323, 6.329], [1.654, 8.799, 6.834], [7.317, 7.693, 6.31], [6.32, 3.353, 6.365], [8.707, 7.766, 12.399], [7.431, 3.292, 10.239], [10.498, 6.438, 8.755], [6.487, 6.113, 11.13], [9.112, 7.154, 10.926], [3.289, 8.769, 6.664], [4.272, 9.977, 7.183], [6.576, 8.482, 10.017], [1.944, 1.33, 13.849], [10.13, 8.102, 13.102], [1.027, 1.058, 6.045], [6.018, 3.077, 9.414], [3.034, 5.487, 8.23], [5.153, 2.052, 10.309], [7.544, 6.204, 6.953], [1.056, 8.026, 10.915], [8.376, 9.32, 8.194], [5.402, 1.381, 11.775], [0.192, 0.825, 10.919], [3.107, 3.1, 7.339], [0.102, 6.146, 7.175], [7.594, 2.522, 5.781], [7.888, 10.376, 5.913], [0.324, 10.382, 12.208], [9.104, 5.886, 6.646], [1.35, 9.315, 8.375], [2.798, 2.529, 13.158], [9.9, 10.423, 9.864], [0.693, 5.471, 11.088], [2.081, 4.222, 7.875], [1.308, 1.248, 7.65], [0.946, 4.78, 6.867], [2.177, 1.953, 5.266], [1.909, 3.236, 12.006], [8.712, 1.345, 7.974], [6.775, 9.656, 11.068], [7.343, 9.203, 6.914], [6.665, 4.953, 6.373], [9.776, 2.112, 11.258], [1.139, 9.95, 5.786], [5.396, 10.245, 11.675], [4.04, 5.516, 9.474], [8.544, 0.18, 9.098], [5.803, 9.532, 7.305], [6.145, 2.661, 7.844], [0.892, 7.412, 6.525], [7.179, 6.339, 8.532], [6.86, 1.694, 12.384], [1.534, 3.718, 9.345], [1.959, 10.301, 14.366], [2.012, 0.276, 8.762], [4.918, 3.121, 5.528], [3.246, 5.132, 10.826], [10.025, 1.533, 5.684], [1.678, 0.9, 10.226], [0.832, 8.836, 12.309], [5.24, 4.469, 9.319], [3.613, 2.255, 6.039], [4.716, 6.96, 9.428], [7.847, 9.135, 12.161], [2.191, 9.011, 23.758], [9.197, 7.339, 24.888], [0.458, 4.903, 23.28], [0.64, 5.612, 21.317], [9.196, 2.019, 22.668], [9.251, 2.167, 18.737], [9.207, 3.913, 23.785], [4.309, 4.115, 20.05], [5.684, 7.089, 21.087], [7.448, 6.094, 25.016], [10.511, 8.999, 17.794], [7.442, 0.459, 22.471], [5.696, 0.947, 24.462], [7.958, 8.92, 17.025], [7.266, 8.314, 21.534], [3.886, 5.68, 21.415], [0.401, 3.33, 18.195], [6.184, 3.356, 19.796], [3.938, -0.388, 24.295], [7.44, -0.389, 24.306], [5.695, 7.348, 24.881], [4.128, 8.371, 21.241], [4.056, 3.086, 21.952], [9.028, 4.598, 12.057], [2.307, 1.3, 20.655], [3.95, 8.534, 25.598], [3.259, -0.162, 18.419], [9.198, 0.943, 24.478], [0.303, -0.349, 20.495], [2.05, 2.194, 18.67], [3.744, -0.18, 20.534], [3.958, 4.906, 23.278], [2.588, 8.17, 16.977], [2.197, 0.947, 24.46], [7.417, 5.662, 21.317], [2.186, 6.44, 23.081], [7.5, 4.926, 19.259], [3.847, 0.526, 22.508], [9.119, 9.15, 20.084], [5.6, 0.664, 20.706], [2.178, 2.014, 22.647], [5.708, 3.92, 23.775], [2.276, 3.943, 19.698], [0.437, -0.391, 24.305], [5.688, 6.44, 23.076], [3.948, 6.092, 25.019], [5.288, 0.378, 17.056], [0.443, 8.529, 25.606], [2.053, 9.197, 20.31], [7.46, -0.226, 20.449], [7.437, 8.532, 25.606], [0.673, 6.016, 17.509], [2.207, 3.917, 23.776], [0.448, 6.088, 25.025], [7.44, 2.965, 22.307], [7.463, 4.904, 23.278], [0.452, 2.981, 22.261], [7.502, 0.923, 18.705], [9.116, 1.177, 20.708], [5.697, 9.012, 23.746], [6.078, 2.205, 17.922], [0.339, 8.185, 21.615], [0.345, 4.967, 19.381], [9.057, 7.338, 21.172], [5.758, 1.92, 22.612], [2.194, 7.343, 24.886], [5.494, 5.776, 19.519], [9.21, 6.299, 19.472], [0.484, 0.444, 22.442], [9.201, 6.436, 23.08], [9.191, 9.007, 23.76], [2.154, 7.338, 21.215], [3.17, 3.659, 14.299], [7.737, 3.459, 17.857], [8.249, 3.092, 11.942], [9.945, 7.444, 15.668], [9.195, 3.82, 19.959], [6.544, 5.735, 12.852], [2.206, 6.618, 17.586], [4.151, 2.41, 18.801], [9.816, 9.033, 16.212], [5.173, 8.234, 16.796], [2.54, 2.612, 16.681], [5.214, 6.096, 13.636], [5.038, 3.464, 16.48], [6.798, 4.029, 12.988], [3.323, 10.206, 15.317], [3.494, 3.806, 16.007], [7.205, 6.403, 17.704], [0.712, 10.016, 15.335], [0.443, 0.906, 18.893], [6.329, 8.595, 19.267], [8.943, 2.457, 13.779], [7.859, 6.824, 13.393], [6.739, 7.989, 17.693], [8.609, -0.317, 14.95], [9.519, 1.71, 16.605], [2.331, 6.578, 19.317], [8.475, 1.46, 15.202], [4.01, 9.666, 16.904], [3.2, 5.384, 16.822], [6.895, 1.846, 15.834]]}, "notes_on_the_results": {"note": "This is one small cell. Its step scatters from cell to cell by 0.6 to 1.2 V, depending on the layer, so only the mean of many is a prediction. A state's shares are as the DFT code divides it among the atoms, and another division would give other shares. In 26 of the 107 cells in the mean, cutting 3 bonds or fewer would part the two films. The other 81 have a mean shift of −0.27 ± 0.08 V."}, "run_times": ["melt and quench of 2 cells with the learned potential PET-MAD, 64 runs (174 atoms): 2,150 to 5,982 s each on 4 vCPUs (AMD EPYC, Intel Xeon).", "r²SCAN relaxation, 128 runs (174 atoms): 134 to 1,128 s each on 16 vCPUs (AMD EPYC, Intel Xeon).", "HSE06 single point (174 atoms): 727 s on 16 vCPUs (AMD EPYC)."]}